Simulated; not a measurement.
{"material": "amorphous C₇₅H₂₅ at 1.807 g/cm³", "nominal_atomic_percent": {"C": 75.0, "H": 25.0}, "how_its_cells_were_made": "Learned potentials (NEPs) cooled 6 melts of about 120 atoms (starting temperature 4000 K) at 35 to 140 K/ps, at the stated density. Of several coolings of each, the amorphous one of lowest energy was annealed by the learned potential PET-MAD. The amorphous ones were 6 from NEP89. VASP, in r²SCAN+rVV10 without spin, then relaxed each glass's atoms at 0 K. Springs hindered gas molecules from forming while it was hot. The density is an input. So fast a quench leaves far more dangling bonds than a real film has, and the composition may really crystallise or unmix.", "cell": "Number 6 of 6. One cell's values scatter about the glass's.", "atoms_in_the_cell": {"C": 90, "H": 30}, "structure": {"method": "A learned potential's quench, last relaxed in r²SCAN+rVV10 by our DFT code.", "cubic_cell_side_angstrom": 10.07, "positions_angstrom": {"C": [[6.35, 1.36, 4.19], [10.0, 3.28, 2.32], [9.55, 1.18, 9.4], [7.86, 9.73, 3.46], [8.76, 5.53, 1.65], [3.01, 8.46, 7.44], [1.66, 2.18, 6.89], [9.45, 6.5, 4.33], [4.05, 1.03, 9.43], [6.56, 5.02, 6.89], [7.84, 10.07, 2.15], [3.15, 6.54, 2.65], [3.59, 5.28, 3.18], [2.1, 1.98, 2.65], [5.07, 0.12, 9.55], [2.46, 7.25, 3.71], [6.56, 5.86, 5.74], [5.86, 4.64, 9.38], [0.95, 0.01, 1.04], [7.11, 3.99, 0.14], [2.24, 0.73, 4.8], [8.9, 2.27, 2.69], [4.49, 3.19, 5.07], [5.54, 1.04, 5.23], [7.08, 9.15, 8.42], [10.03, 8.04, 6.45], [1.01, 8.89, 6.28], [9.33, 2.51, 6.45], [4.02, 8.33, 6.53], [9.21, 8.19, 7.66], [8.31, 6.8, 2.18], [1.76, 1.88, 5.47], [1.33, 9.31, 8.93], [2.16, 8.32, 9.55], [3.3, 7.01, 1.28], [4.81, 2.07, 5.84], [5.32, 4.49, 1.62], [5.96, 2.35, 3.3], [8.25, 3.16, 7.18], [4.94, 3.28, 3.72], [2.45, 9.58, 2.86], [9.56, 2.49, 5.05], [8.23, 9.19, 7.66], [9.95, 5.31, 3.77], [2.43, 8.13, 0.84], [0.81, 2.5, 4.59], [7.88, 2.85, 9.69], [0.34, 2.41, 7.31], [8.7, 1.99, 4.0], [2.54, 2.17, 7.97], [6.4, 3.6, 1.36], [3.85, 1.74, 8.21], [4.13, 6.34, 0.27], [6.7, 2.48, 2.07], [6.1, 0.1, 8.57], [7.76, 0.86, 4.34], [4.1, 6.87, 8.98], [4.88, 1.77, 7.27], [7.56, 9.05, 1.19], [7.61, 7.69, 1.27], [9.72, 6.75, 5.79], [9.65, 5.71, 6.71], [7.28, 3.81, 6.54], [9.19, 7.14, 8.58], [5.04, 5.26, 0.47], [1.58, 9.37, 4.97], [4.57, 4.38, 2.83], [5.03, 7.35, 6.72], [2.25, 8.59, 3.86], [8.38, 1.78, 0.27], [8.71, 3.38, 8.59], [8.37, 4.95, 0.28], [6.06, 1.12, 7.62], [9.56, 4.76, 2.55], [8.56, 7.24, 3.52], [7.7, 8.36, 4.13], [0.57, 0.13, 9.77], [5.94, 7.07, 5.64], [5.93, 5.44, 8.08], [1.07, 2.69, 3.18], [6.18, 7.89, 4.36], [5.06, 6.55, 7.94], [7.94, 1.54, 1.72], [1.79, 9.36, 7.47], [9.99, 2.54, 8.72], [1.94, 9.24, 1.57], [8.96, 4.83, 9.07], [9.47, 5.86, 8.16], [3.09, 7.75, 8.64], [2.46, 0.8, 3.4]], "H": [[7.11, 5.5, 4.88], [3.1, 5.04, 4.12], [0.62, 3.08, 9.36], [0.58, 4.76, 4.37], [2.03, 2.29, 8.92], [7.21, 7.16, 0.4], [5.54, 8.77, 4.32], [7.21, 9.45, 0.26], [3.99, 4.03, 5.53], [8.78, 7.32, 9.55], [0.19, 3.16, 1.27], [0.64, 9.61, 4.44], [6.92, 1.25, 6.99], [8.1, 8.52, 5.13], [7.23, 3.61, 5.47], [7.91, 0.59, 5.38], [3.26, 1.04, 0.1], [2.41, 2.11, 1.62], [9.6, 4.73, 6.28], [0.46, 0.67, 1.75], [5.9, 7.28, 3.51], [8.4, 10.01, 6.97], [5.07, 9.49, 0.31], [2.14, 0.3, 7.3], [6.87, 8.22, 8.94], [2.23, 6.65, 4.59], [5.3, 3.73, 9.12], [5.73, 0.14, 5.78], [4.03, 8.93, 5.63], [8.98, 0.68, 8.62]]}}, "density": {"method": "It's an input.", "g_per_cm3": 1.81}, "pressure": {"method": "The static pressure at that density, in r²SCAN+rVV10 by our DFT code.", "known_error": "It was within 1.5 GPa of VASP's in 19 films. It depends on the quench, and isn't a prediction of a deposited film's stress.", "gpa": -0.2}, "thermal_conductivity": {"method": "Calculated by the harmonic theory of Allen and Feldman, in r²SCAN+rVV10 without spin, by our plane-wave PAW DFT code. That relaxed the cell's atoms again at its volume, to 0.003 eV/Å, and found its force constants by perturbation theory, at 500 eV and the k-point (¼, ¼, ¼). They were interpolated to 4×4×4 wavevectors. The long-ranged forces of the Born charges are left out in this cell, where the filled and empty levels at that k-point, which may be a defect's, lie within 0.5 eV, and the levels there are smeared by 0.05 eV. A mode's diffusivity sums its couplings to the others by the heat flux, and we gave that sum's delta function a Gaussian's standard deviation of 2.6 meV, which is four spacings of the lower half of the modes. The modes have Bose–Einstein statistics, and the structure is frozen at every temperature. Anharmonicity, the long free paths of sound waves, any electrons' heat and a film's interfaces are left out.", "known_error": "It failed its check, and can read far too low. For 17 films of silicon nitride, silicon and carbon at room temperature, it gave a median 0.7 of the measured value, and 0.4 to 1.0 for eight in ten. It told them apart no better than one constant does. Hydrogenated silicon came out at a third of the measured value, and a bulk diamond-like carbon at under a tenth. Three carbon films read 0.8 to 1.5 at room temperature, and 0.4 to 0.9 at 100 K.", "cautions": ["Some of these results are doubtful; see the notes after them."], "at_300_k_w_per_m_k": 1.16, "along_x_y_and_z_at_300_k_w_per_m_k": [0.935, 1.23, 1.32], "by_temperature_w_per_m_k": {"100 K": 0.382, "150 K": 0.622, "200 K": 0.835, "250 K": 1.01, "300 K": 1.16, "400 K": 1.39, "500 K": 1.54, "600 K": 1.64}, "notes_on_the_results": {"cautions": ["In this cell, halving or doubling the Gaussian changes the value at 100 K by 11%."]}}, "run_times": ["r²SCAN+rVV10 relaxation, perturbation theory and Allen–Feldman sums in our DFT code (120 atoms): 500 s on 16 vCPUs (AMD EPYC)."]}